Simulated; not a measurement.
{"formula": "CeScS3", "space_group": "Cmcm", "property": "relaxed structure and formation energy", "method": {"name": "r²SCAN", "program": "dft", "known_error": "On compounds other than oxides and halides in our tests, it missed measured formation enthalpies by 0.06 eV per atom and volumes by 1.6% on average. Its competing phases and elements may have used any of our builds. Put on one zero, their energies agreed within 0.13 meV per atom in nine of ten, but about one magnetic run in fifty ended in another state."}, "notes": ["A learned potential took the relaxation's first steps, and DFT finished it. No distortion of lower symmetry was looked for, except any that an order of spins or orbitals brings, so the crystal may be unstable against one.", "The hull is built from a list of measured and predicted phases of these elements, in the same method. Most of those were relaxed by a learned potential and then loosely by DFT, which in a few left the potential's cell as it was.", "In our tests the cohesive energies of 22 transition metals missed by 0.4 eV per atom on average, and a compound carries its elements' errors in proportion.", "A label such as S1 counts that element's sites, in the structure's order.", "The formation energy is relative to fcc Ce, hcp Sc (ferromagnetic in r²SCAN, unlike the real metal; the moments lower that metal by about 40 meV per Sc atom) and orthorhombic S₈.", "r²SCAN leaves the 4f electron of trivalent Ce at the Fermi level, which can make an insulator a metal. A partly filled 4f shell has several states in r²SCAN, and a calculation can end in one that is up to 0.1 eV per atom above the lowest.", "r²SCAN can give a metal moments that are too large, or that the real one lacks, and can choose the wrong order.", "The moment on Ce is the spin alone, without the orbital moment, which opposes the spin and is usually larger."], "caution": "Some of these results are doubtful; see the notes after them.", "values": {"formation_energy_eV_per_atom": -2.332, "energy_above_hull_meV_per_atom": 0, "cohesive_energy_eV_per_atom": 5.7, "band_gap_eV": 0.0, "states_at_fermi_level_per_eV_per_atom": 0.09, "unenhanced_sommerfeld_coefficient_mJ_per_K2_per_mol_of_atoms": 0.22, "density_g_per_cm3": 4.28, "volume_Å3_per_atom": 21.84, "magnetic_order": "ferromagnetic", "kind_of_order_is_decided_in_this_method": false, "net_moment_μB_per_formula_unit": 1.0, "dimensions_of_bonding": 3, "is_polar": false, "nearest_neighbours_Å": {"Sc–S": 2.51, "Ce–S": 2.81}, "neighbours": {"Ce": "8 S (2 at 2.81, 4 at 2.97 and 2 at 3.16 Å)", "Sc": "6 S (2 at 2.51 and 4 at 2.62 Å) [ScS₆ octahedron, angles 86 to 94°]", "S1": "2 Sc at 2.51 Å (136° apart) and 2 Ce at 2.81 Å", "S2": "2 Sc at 2.62 Å (94° apart) and 3 Ce (2 at 2.97 and 1 at 3.16 Å)"}, "shortest_distances_of_other_pairs_Å": {"Ce–Ce": 3.83, "Sc–Sc": 3.83, "Ce–Sc": 3.89}, "lowest_mixture_of_other_formulas": [{"formula": "Ce3ScS6", "space_group": "Pnnm", "share_of_atoms": 0.667, "formation_energy_eV_per_atom": -2.38, "structure_is_by_analogy": true}, {"formula": "Sc2S3", "space_group": "Fddd", "share_of_atoms": 0.333, "formation_energy_eV_per_atom": -2.197, "structure_is_from": "the Materials Project"}], "energy_above_that_mixture_meV_per_atom": -13}, "structure": {"cell": {"a": 3.828, "b": 12.257, "c": 9.312}, "sites": [["Ce", "4c", 0, 0.2541, 0.25], ["Sc", "4a", 0, 0, 0], ["S", "4c", 0, 0.9225, 0.25], ["S", "8f", 0, 0.3616, 0.5589]], "relaxed_in": "r²SCAN", "before_relaxation": {"source": "a guess, made by putting other elements into another crystal's structure, and relaxing or resizing it with learned potentials", "space_group": "Cmcm", "cell": {"a": 3.802, "b": 12.309, "c": 9.296}, "sites": [["Ce", "4c", 0, 0.254, 0.25], ["Sc", "4a", 0, 0, 0], ["S", "4c", 0, 0.9216, 0.25], ["S", "8f", 0, 0.3616, 0.5593]]}}, "notes_on_the_results": {"notes": ["The states at the Fermi level are averaged over about 0.1 eV. Its bands overlap so little that this average may be what gives it most of them, so they and the Sommerfeld coefficient are only rough.", "Through its 8 S, Ce shares faces with 2 Ce, edges with 4 Ce and 6 Sc, and corners with 4 Sc. Through its 6 S, Sc shares edges with 6 Ce and 2 Sc, and corners with 4 Ce and 2 Sc (Sc–S–Sc 136°).", "Another structure of this formula, one from the Materials Project in space group Pnma, lies 2 meV per atom below the crystal, which counts as a tie, and its volume is about 3% larger.", "The relaxed crystal is itself among the listed phases, one built by analogy with a form of ScUS₃.", "The magnetic order is undecided, since the lowest states are too close to rank with confidence.", "Any gap is under 0.05 eV, as the valence and conduction bands touch or nearly do.", "Its bands, in r²SCAN, touch or overlap only slightly, and that functional can close a real gap."]}, "run_times": {"relaxation_and_ground_state": ["The learned potential PET-MAD, first guess at the structure, which DFT may not use (10 atoms): 12 s on 4 vCPUs (Intel Xeon).", "r²SCAN single point (10 atoms, 40 k-points, spin-polarised): 45 s on 4 vCPUs (Intel Xeon).", "r²SCAN single point, 13 runs (spin-polarised): from 19 s (10 atoms, 300 k-points, light settings) to 4.1 min (20 atoms, 320 k-points) on 16 vCPUs (Intel Xeon), summing to 15 min.", "r²SCAN relaxation, 2 runs (spin-polarised, 6 steps): 95 s (10 atoms, 160 k-points) and 3.5 min (20 atoms, 90 k-points) on 16 vCPUs (Intel Xeon).", "r²SCAN single point (10 atoms, 240 k-points, light settings): 18 s on 4 vCPUs (Intel Xeon).", "r²SCAN single point, 6 runs (spin-polarised): from 53 s (10 atoms, 448 k-points) to 7.5 min (40 atoms, 160 k-points) on 16 vCPUs (Intel Xeon), summing to 27 min.", "r²SCAN relaxation, 3 runs (40 atoms, spin-polarised): from 4.8 min (60 k-points, 5 steps) to 6.5 min (160 k-points, 2 steps) on 16 vCPUs (Intel Xeon), summing to 17 min.", "r²SCAN relaxation, with its SCF unconverged, 2 runs (40 atoms, 160 k-points, spin-polarised): 1.8 to 3.8 h each on 16 vCPUs (Intel Xeon).", "r²SCAN relaxation, out of memory (40 atoms, 160 k-points, spin-polarised): 6 s on 32 vCPUs (Intel Xeon).", "r²SCAN single point with band energies, 5 runs (10 atoms, 448 k-points, spin-polarised): from 65 s (bands at 15 k-points) to 78 s (bands at 538 k-points) on 16 vCPUs (Intel Xeon), summing to 5.9 min.", "Together these used 108 vCPU-hours."]}}